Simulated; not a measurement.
{"formula": "K3Ca2USe6", "space_group": "C2/m", "property": "band gap", "method": {"name": "HSE06, without phonons or spin–orbit coupling", "program": "dft", "known_error": "We have no test on such magnets, and in our tests on four magnetic dioxides of actinides HSE06 missed the measured gap by 0.3 eV on average."}, "notes": ["Whether the gap is direct is judged in the zone of the magnetic cell, which is twice as large as the crystal's primitive cell and folds its bands.", "Spin–orbit coupling, which is left out, splits a partly filled f shell, and may change this gap markedly.", "The remaining notes are on the crystal's structure and ground state.", "A partly filled 5f shell has several states in r²SCAN, and a calculation can end in one that is up to 0.1 eV per atom above the lowest, with another gap and another ranking of the magnetic orders.", "The ground state's moments on uranium are the spins alone, without the orbital moments that spin–orbit coupling brings. The real moments on uranium, and their order, may be quite different, or they may vanish.", "r²SCAN puts the filled 5f levels of uranium too high and the empty ones too low, so the real gap may be much wider than r²SCAN's.", "r²SCAN+rVV10 can choose the wrong magnetic order, or give one to a crystal that really has none."], "caution": "The crystal's structure or ground state is in some doubt; see the notes after the results.", "structure": {"cell": {"a": 7.324, "b": 12.678, "c": 7.903, "beta": 107.99}, "sites": [["K", "2a", 0, 0, 0], ["K", "4g", 0, 0.3279, 0], ["Ca", "4h", 0, 0.1661, 0.5], ["U", "2d", 0, 0.5, 0.5], ["Se", "4i", 0.2569, 0, 0.7086], ["Se", "8j", 0.2262, 0.3429, 0.7074]], "relaxed_in": "r²SCAN+rVV10", "starting_structure": "a calculated one from the Alexandria database"}, "values": {"band_gap_eV": 2.44, "gap_type": "indirect", "least_direct_gap_eV": 2.48, "band_gap_with_spin_orbit_eV": null}, "ground_state": {"method": "r²SCAN+rVV10", "program": "dft", "energy_above_hull_meV_per_atom": 0, "band_gap_eV": 1.44, "band_gap_with_spin_orbit_eV": 1.22, "magnetic_order": "antiferromagnetic"}, "notes_on_the_results": {"notes": ["HSE06 with spin–orbit coupling isn't set up here for magnets. The change that the coupling makes in r²SCAN+rVV10 would leave a gap of 2.22 eV, but what it does to this partly filled shell there needn't hold in HSE06.", "The remaining notes are on the crystal's structure and ground state.", "The spins lie 7.3 Å or more apart and hardly couple, so they would be paramagnetic at all but the lowest temperatures.", "The ground state's band edges weren't searched for again with spin–orbit coupling, so its gap with that may be too wide."]}, "run_times": {"this_property": ["HSE06 single point with band energies, 2 runs (24 atoms, 18 k-points, bands at 7 k-points, spin-polarised): 25 to 50 min each on 32 vCPUs (Intel Xeon).", "PBEsol+U single point, 2 runs (24 atoms, 4 k-points, spin-polarised): 30 s to 10 min each on 4 vCPUs (Intel Xeon).", "PBEsol+U search for the lowest filling of the orbitals (24 atoms, 4 k-points, spin-polarised, light settings): 5.2 min on 4 vCPUs (Intel Xeon).", "Together these used 41 vCPU-hours."]}}